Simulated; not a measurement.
{"material": "amorphous Si₈₈Mg₁₂ oxynitride with 59% N", "family": "silicate glasses and oxynitrides", "design": {"base": "Si", "second": "Mg", "second_percent": 12, "third": null, "third_percent": 0, "fourth": null, "fourth_percent": 0, "nitrogen": 59}, "nominal_atomic_percent": {"Mg": 4.89, "N": 34.94, "O": 24.28, "Si": 35.89}, "method": "One cell of this glass, which learned potentials quenched from the melt and DFT then relaxed. One cell's values scatter about the glass's. Springs kept the hot anions from pairing. So fast a quench leaves more disorder than a real glass has, and the composition may really crystallise or unmix. VASP then calculated the cells in r²SCAN+rVV10 at one k-point, without spin. A cell counts as relaxed if no force is over 0.15 eV/Å. A learned potential proposes how the ions follow a strain or a field, and directions in which it slides are pinned. That can leave one cell's modulus a fifth too high. The moduli are Voigt's averages, an upper bound. Neighbours are counted within 1.32 times the cation's usual distance to its three nearest anions, and their means are over the cations. The mean bond length averages each kind of bond's median. The formation energy is from the elements' crystals and molecules, whose runs had their own cutoff and k-meshes, with no correction. The electrons' responses are plain r²SCAN's. The spectrum is of independent electrons on a finer mesh, with the empty bands raised by HSE06's shift. Tauc's line is fitted where α is 30,000 to 200,000 per cm, and no gap is given where it ends well below the cells' lowest transitions. The index is at 633 nm, from ε∞ in a finite field, with that spectrum's dispersion.", "check_against_measurements": {"summary": "Against measurements on dense films and bulk glasses of oxides and oxynitrides, this method's mean error, and its root-mean-square error in a change, were: density 1% low and 5% (45 cases); Young's modulus 18% low and 21% (29 cases); index 1% high and 3% (34 cases); dielectric constant κ 3% low and 37% (76 cases); Tauc gap 13% low and 23% (31 cases, and 1 with no value). Over amorphous materials of all sorts, they were 1% high and 2% for 50 bond lengths, and 1% high and 13% for 53 coordination numbers. No formation energy or thermal conductivity was compared.", "properties": {"density": {"bar": "met", "least_change_taken_as_resolved": "12%"}, "Young's modulus": {"bar": "missed, with an error in a change of 21% (23% among films), against a bar of 11% and 64% for predicting no change", "least_change_taken_as_resolved": "26%"}, "refractive index": {"bar": "missed, with an error in a change of 4.1% among films, against a bar of 3.5% and 19% for predicting no change", "least_change_taken_as_resolved": "7%"}, "dielectric constant κ": {"bar": "missed, with an error in a change of 37% (45% among films), against a bar of 15% and 90% for predicting no change", "least_change_taken_as_resolved": "45%"}, "Tauc gap": {"bar": "missed, with an error in a change of 23%, against a bar of 9% and 39% for predicting no change", "least_change_taken_as_resolved": "26%"}, "mean bond length": {"bar": "missed, with an error in a change of 2.7% among films, against a bar of 2% and 22% for predicting no change", "least_change_taken_as_resolved": "4%"}, "mean coordination number": {"bar": "missed, with an error in a change of 13% (15% among films), against a bar of 10% and 69% for predicting no change", "least_change_taken_as_resolved": "17%"}}}, "atoms_in_the_cell": {"Mg": 5, "N": 36, "O": 25, "Si": 37}, "density_g_per_cm3": 2.961, "youngs_modulus_gpa": 183.827, "mean_coordination": 4.19, "mean_bond_length_angstrom": 1.772, "formation_energy_ev_per_atom": -1.794, "bulk_modulus_gpa": 141.791, "shear_modulus_gpa": 71.588, "failures": [], "structure_from_the_learned_potential": {"cubic_cell_side_angstrom": 10.503, "positions_angstrom": {"Mg": [[4.75, 9.738, 0.097], [4.568, 6.02, 1.45], [1.271, 0.105, 9.678], [2.365, 8.486, 1.543], [9.564, 7.078, 6.991]], "N": [[6.519, 10.305, 8.901], [6.532, 7.489, 8.561], [10.256, 0.394, 6.299], [6.026, 4.832, 7.728], [8.538, 5.345, 6.622], [9.743, 1.777, 2.653], [2.124, 1.762, 7.514], [8.152, 8.704, 7.209], [3.094, 7.555, 5.028], [1.621, 3.26, 10.058], [7.613, 3.655, 2.122], [3.514, 1.983, 4.735], [5.24, 9.116, 6.635], [9.805, 4.372, 8.951], [8.717, 9.046, 10.108], [6.51, 9.303, 1.25], [2.669, 10.146, 5.909], [8.282, 2.587, 4.678], [9.231, 5.866, 1.131], [7.304, 0.524, 6.328], [0.194, 3.427, 6.586], [6.579, 4.72, 4.496], [6.517, 6.352, 2.199], [10.389, 1.522, 8.871], [7.363, 5.288, 10.188], [4.701, 1.351, 7.308], [3.863, 3.654, 8.651], [9.294, 9.68, 2.15], [0.608, 9.796, 3.834], [0.862, 8.719, 9.015], [3.293, 1.14, 10.179], [6.274, 6.687, 5.767], [7.845, 1.09, 0.587], [1.408, 0.152, 1.338], [2.259, 4.625, 4.525], [2.43, 2.72, 2.219]], "O": [[1.946, 6.826, 2.727], [4.048, 0.669, 2.187], [4.394, 5.828, 3.467], [2.275, 6.153, 9.407], [6.197, 2.981, 6.315], [4.34, 7.984, 1.714], [8.429, 2.667, 7.434], [0.908, 4.917, 1.707], [5.922, 8.008, 3.805], [3.364, 4.692, 0.726], [9.97, 7.193, 3.295], [8.723, 9.096, 4.794], [4.737, 10.135, 4.327], [0.637, 8.412, 6.088], [0.514, 7.638, 0.868], [0.938, 2.246, 4.447], [4.823, 5.954, 9.871], [9.55, 6.853, 9.11], [6.326, 2.532, 9.132], [10.16, 4.401, 4.182], [2.816, 7.635, 7.541], [5.919, 2.039, 3.506], [9.627, 3.1, 0.517], [0.911, 6.05, 6.236], [3.229, 8.628, 10.082]], "Si": [[0.76, 4.587, 5.422], [8.066, 9.837, 1.014], [0.127, 0.28, 2.457], [9.884, 2.763, 4.06], [2.366, 2.955, 3.936], [6.882, 5.142, 6.21], [2.8, 2.353, 9.07], [7.578, 8.83, 8.862], [2.886, 6.2, 3.926], [10.174, 8.123, 9.988], [2.758, 1.222, 1.316], [7.023, 1.234, 9.656], [7.63, 5.314, 1.426], [3.273, 1.236, 6.357], [6.443, 7.909, 6.852], [5.91, 8.081, 2.185], [4.6, 1.11, 3.688], [6.993, 3.298, 3.699], [6.252, 5.869, 9.049], [5.846, 0.116, 7.22], [1.965, 3.907, 1.103], [9.295, 4.075, 7.373], [10.477, 2.981, 9.671], [8.617, 2.382, 1.499], [0.994, 9.947, 5.495], [3.998, 9.106, 5.378], [1.914, 7.39, 6.248], [6.004, 6.312, 4.034], [9.051, 5.509, 9.949], [0.181, 6.388, 1.981], [3.475, 5.055, 9.584], [2.294, 7.809, 9.075], [9.712, 8.779, 3.542], [7.591, 2.166, 6.144], [5.389, 3.19, 7.84], [8.678, 10.009, 6.168], [0.398, 1.766, 7.271]]}}, "structure_relaxed_by_dft": {"cubic_cell_side_angstrom": 10.502, "positions_angstrom": {"Mg": [[4.719, 9.743, 0.177], [4.577, 6.019, 1.442], [1.288, 0.093, 9.688], [2.348, 8.478, 1.525], [9.551, 7.078, 6.986]], "N": [[6.536, 10.311, 8.885], [6.535, 7.488, 8.557], [10.253, 0.386, 6.299], [6.001, 4.847, 7.724], [8.531, 5.337, 6.634], [9.736, 1.769, 2.659], [2.129, 1.772, 7.49], [8.152, 8.708, 7.214], [3.091, 7.553, 5.022], [1.629, 3.28, 10.051], [7.614, 3.665, 2.125], [3.523, 1.978, 4.711], [5.242, 9.119, 6.625], [9.816, 4.375, 8.955], [8.714, 9.048, 10.115], [6.511, 9.301, 1.264], [2.676, 10.145, 5.899], [8.287, 2.598, 4.681], [9.234, 5.873, 1.133], [7.306, 0.524, 6.317], [0.196, 3.422, 6.585], [6.563, 4.717, 4.498], [6.516, 6.362, 2.21], [10.414, 1.517, 8.883], [7.362, 5.306, 10.187], [4.71, 1.365, 7.299], [3.859, 3.653, 8.648], [9.293, 9.678, 2.158], [0.601, 9.79, 3.841], [0.859, 8.721, 9.001], [3.266, 1.129, 10.165], [6.281, 6.686, 5.764], [7.838, 1.089, 0.6], [1.422, 0.136, 1.353], [2.257, 4.62, 4.521], [2.426, 2.711, 2.208]], "O": [[1.929, 6.827, 2.727], [4.079, 0.682, 2.151], [4.382, 5.816, 3.451], [2.271, 6.159, 9.419], [6.228, 2.997, 6.335], [4.328, 7.989, 1.699], [8.455, 2.651, 7.44], [0.913, 4.917, 1.71], [5.862, 8.005, 3.818], [3.37, 4.691, 0.734], [9.965, 7.187, 3.301], [8.716, 9.079, 4.802], [4.737, 10.143, 4.314], [0.639, 8.402, 6.089], [0.517, 7.634, 0.856], [0.946, 2.245, 4.444], [4.817, 5.952, 9.881], [9.545, 6.858, 9.1], [6.309, 2.537, 9.145], [10.163, 4.4, 4.179], [2.818, 7.628, 7.54], [5.941, 2.028, 3.496], [9.623, 3.093, 0.517], [0.913, 6.04, 6.237], [3.222, 8.642, 10.075]], "Si": [[0.763, 4.575, 5.424], [8.065, 9.841, 1.025], [0.133, 0.274, 2.462], [9.885, 2.76, 4.056], [2.372, 2.952, 3.925], [6.876, 5.135, 6.21], [2.793, 2.349, 9.055], [7.577, 8.828, 8.867], [2.879, 6.194, 3.923], [10.171, 8.129, 9.978], [2.756, 1.22, 1.309], [7.009, 1.236, 9.667], [7.63, 5.326, 1.427], [3.282, 1.242, 6.34], [6.443, 7.91, 6.846], [5.897, 8.086, 2.196], [4.611, 1.114, 3.667], [6.996, 3.298, 3.701], [6.242, 5.877, 9.048], [5.85, 0.12, 7.215], [1.966, 3.907, 1.102], [9.304, 4.077, 7.379], [10.484, 2.982, 9.675], [8.614, 2.383, 1.505], [1.0, 9.942, 5.497], [4.008, 9.1, 5.364], [1.917, 7.379, 6.245], [5.985, 6.302, 4.037], [9.054, 5.512, 9.949], [0.186, 6.39, 1.986], [3.466, 5.049, 9.586], [2.291, 7.811, 9.071], [9.708, 8.774, 3.548], [7.607, 2.163, 6.149], [5.387, 3.195, 7.845], [8.678, 10.005, 6.169], [0.396, 1.76, 7.271]]}}, "run_times": ["melt and quench on the learned potential PET-MAD-S 1.6 (with VASP's single points, to correct its pressure), 6 runs (98 to 103 atoms): 2,980 to 4,328 s each on 4 vCPUs (AMD EPYC, Intel Xeon).", "r²SCAN+rVV10 relaxation in VASP, 6 runs (98 to 103 atoms): 221 to 619 s each on 16 vCPUs (AMD EPYC, Intel Xeon).", "r²SCAN response to a field in VASP, 4 runs (98 to 103 atoms): 415 to 749 s each on 16 vCPUs (Intel Xeon).", "r²SCAN+rVV10 force constants in VASP, 4 runs (98 to 103 atoms): 445 to 876 s each on 16 vCPUs (AMD EPYC, Intel Xeon).", "r²SCAN+rVV10 elastic constants in VASP, 6 runs (98 to 103 atoms): 474 to 815 s each on 16 vCPUs (AMD EPYC, Intel Xeon).", "HSE06 levels in VASP, 4 runs (98 to 103 atoms): 74 to 112 s each on 16 vCPUs (Intel Xeon).", "r²SCAN optical spectrum in VASP, 4 runs (98 to 103 atoms): 313 to 583 s each on 16 vCPUs (AMD EPYC, Intel Xeon)."]}